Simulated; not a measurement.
{"formula": "La8Mg2Ag", "space_group": "C2/m", "property": "orbital make-up of the electronic states", "method": {"name": "r²SCAN, with Löwdin's projections of the states", "program": "our DFT code", "known_error": "In our tests on 61 crystals, our DFT code and VASP agreed within 0.05 eV on a centre and 1 point on a share nine times in ten, but another choice of orbitals often changes a share by 10 to 60% of itself, and typically moves a centre by 0.1 eV, or by 0.3 for an early metal's d and 0.7 for a metal's p."}, "notes": ["Our DFT code projects the states on free atoms' orbitals, made orthogonal by Löwdin's method, and our own script averages over energy, so counts and shares are approximate.", "A shell's centre is the mean energy of the middle 80% of its filled states, over all its element's atoms, and its marks are the means around their 10% and 90% points. Its count includes its share of the bonds, so a formally empty shell has one too.", "Energies are from the Fermi level, and states are counted down to −12 eV, or −17 for La 5d. A shell may have gaps between its marks, so its centre is a mean and needn't be a level. Weight in a distant band can pull a mark far out, and the centre too.", "Densities of states are of both spins, and are converged to about 5%, except beside narrow peaks and in dips. Those at the Fermi level are averaged over about 0.1 eV, so beside a steep edge they take in its tail.", "The rest of the states lies in shells that aren't named, such as most elements' outer s, or in no orbital, as between the atoms. Most metals' empty p shells aren't projected on, so their neighbours' counts and shares take in part of that weight.", "The d shell of La is wide enough to take in part of the neighbours' states, so its weight in the filled states and at the Fermi level can be too high.", "The f shell of La is empty in the free atom, so its count is mixed in from other states, and its weight in the filled states and at the Fermi level depends much on the projection."], "values": {"filled_shells": {"La 5d": {"electrons_per_atom": 2.4, "centre_eV": -0.94, "lower_mark_eV": -2.4, "upper_mark_eV": -0.2}, "La 4f": {"electrons_per_atom": 0.1, "centre_eV": -0.6, "lower_mark_eV": -1.9, "upper_mark_eV": -0.1}, "Ag 4d": {"electrons_per_atom": 9.8, "centre_eV": -4.67, "lower_mark_eV": -4.7, "upper_mark_eV": -4.6}}, "states_at_the_fermi_level_per_eV_per_atom": 1.14, "mean_states_per_eV_per_atom_in_ranges_from_the_fermi_level": {"−1.5 to 0 eV": 1.23, "−0.3 to 0 eV": 1.3, "0 to 0.3 eV": 1.02, "0 to 1.5 eV": 1.48}, "shares_at_the_fermi_level_percent": {"La 5d": 74, "La 4f": 7, "Ag 4d": 1, "the rest": 17}, "states_at_the_fermi_level_per_eV_per_atom_of_its_element": {"La 5d": 1.17, "La 4f": 0.12, "Ag 4d": 0.087}}, "structure": {"cell": {"a": 17.081, "b": 5.636, "c": 9.016, "beta": 121.52}, "sites": [["La", "4i", 0.0867, 0, 0.4373], ["La", "4i", 0.1784, 0, 0.9483], ["La", "4i", 0.3668, 0, 0.8228], ["La", "4i", 0.4271, 0, 0.2796], ["Mg", "4i", 0.2708, 0, 0.3901], ["Ag", "2a", 0, 0, 0]], "relaxed_in": "r²SCAN", "starting_structure": "a calculated one from the Alexandria database"}, "ground_state": {"method": "r²SCAN", "program": "our DFT code", "energy_above_hull_meV_per_atom": 50, "magnetic_order": "none"}, "notes_on_the_results": {"notes": ["Within 1.5 eV of the Fermi level the density of states, per eV and atom and averaged over about 0.1 eV, is highest (2.48) at the upper end of that range. Within 1.5 eV of the Fermi level it is lowest (0.77) at the lower end of that range."]}, "run_times": {"this_property": ["Our DFT code, r²SCAN single point with density of states (11 atoms, 245 k-points, 1,521-point k-mesh for the density of states): 92 s on 16 vCPUs (AMD EPYC)."]}}